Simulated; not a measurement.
{"formula": "Mg3Ir3CuGa2", "space_group": "P-62m", "property": "Bader charges", "method": {"name": "r²SCAN, with Bader's analysis of the density", "program": "our DFT code", "known_error": "In our tests on over 100 crystals, our DFT code's and VASP's mean charges of an element differed by 0.01 e in the median, and by about 0.3 e at most, in perchlorates, where our DFT code's match a calculation with all the electrons."}, "notes": ["A Bader charge is not an oxidation state: in a salt it's usually smaller, and in an alloy it also counts how the atoms share the space.", "Our own script averages the atoms' charges, and gives any maximum of the density on a bond between two like atoms of a non-metal or metalloid to those atoms.", "Electrons between the atoms, as in an electride, count as an atom's unless the density has a maximum there.", "The values leave out spin–orbit coupling."], "values": {"mean_charges_e": {"Mg": 1.61, "Ir": -1.54, "Cu": -0.83, "Ga": 0.31}, "mean_basin_volumes_Å3": {"Mg": 5.1, "Ir": 24.0, "Cu": 16.8, "Ga": 13.1}}, "structure": {"cell": {"a": 7.222, "c": 2.883}, "sites": [["Mg", "3f", 0.2818, 0, 0], ["Ir", "3g", 0.6219, 0, 0.5], ["Cu", "1b", 0, 0, 0.5], ["Ga", "2c", "1/3", "2/3", 0]], "relaxed_in": "r²SCAN", "starting_structure": "a calculated one from the Alexandria database"}, "ground_state": {"method": "r²SCAN", "program": "our DFT code", "energy_above_hull_meV_per_atom": 89, "magnetic_order": "none"}, "run_times": {"this_property": ["Our DFT code, r²SCAN single point with Bader charges (9 atoms, 833 k-points): 55 s on 4 vCPUs (Intel Xeon)."]}}